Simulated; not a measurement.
{"material": "amorphous Ti₈₈Ta₁₂ oxide", "nominal_atomic_percent": {"O": 67.32, "Ta": 3.92, "Ti": 28.76}, "how_its_cells_were_made": "The learned potential PET-MAD-S 1.6 cooled 6 melts of about 101 atoms (starting temperature 2800 to 3400 K) at 62 to 74 K/ps, with its pressure corrected to DFT's, to 45% of their starting temperature, and then to 300 K in a few ps. VASP, in r²SCAN+rVV10 without spin, then relaxed each glass's atoms and volume at 0 K. Springs kept the hot anions from pairing. So fast a quench leaves more disorder than a real glass has, and the composition may really crystallise or unmix.", "cells": 6, "density": {"method": "The volume that VASP's r²SCAN+rVV10 gave after the learned potential's quench.", "known_error": "It was 4% from the measured density (root mean square) in 45 oxide glasses and dense films.", "g_per_cm3": 4.55}, "thermal_conductivity": {"method": "Calculated by the harmonic theory of Allen and Feldman, in r²SCAN+rVV10 without spin, by our plane-wave PAW DFT code. That relaxed each cell's atoms again at its volume, to 0.003 eV/Å, and found its force constants by perturbation theory, at 500 eV and Γ. They were interpolated to 4×4×4 wavevectors, with the long-ranged forces of the Born charges. A mode's diffusivity sums its couplings to the others by the heat flux, and we gave that sum's delta function a Gaussian's standard deviation of 1.2 meV, which is four spacings of the lower half of the modes. The modes have Bose–Einstein statistics, and the structure is frozen at every temperature. Anharmonicity, the long free paths of sound waves, any electrons' heat and a film's interfaces are left out.", "known_error": "It usually reads low, and it failed its check on films. For about 55 bulk oxide glasses at room temperature, it gave a median 0.8 of the measured value, and 0.65 to 1.1 for eight in ten. About a quarter of those were measured as diffusivities, which we multiplied by our own heat capacities. For 19 oxide and nitride films the median was 0.8 too, but that range was 0.5 to 1.6, and it predicted the changes between one laboratory's films no better than assuming none. In–Zn and In–Ga–Zn oxides read 0.45 to 0.75, and no oxide of Hf or Zr could be checked. Other temperatures are nearly unchecked, and the cold values can be much lower still, as Si₃N₄'s was at 100 K.", "numerical_tests": "In tests on three to fourteen oxide cells each, other k-points, a higher cutoff or HSE06 moved the value at 300 K by under 2%. Twice the atoms moved Al₂O₃'s by 2%, and SiO₂'s by −1 ± 8%. VASP's force constants, with our own sum, agreed within 3% in two cells.", "at_300_k_w_per_m_k": 1.08, "its_standard_error_over_the_cells": 0.02, "by_cell_at_300_k_w_per_m_k": {"1": 1.06, "2": 1.1, "3": 1.12, "4": 1.04, "5": 1.12, "6": 1.03}, "thermal_diffusivity_at_300_k_mm2_per_s": 0.414, "by_temperature_w_per_m_k": {"100 K": 0.469, "150 K": 0.697, "200 K": 0.866, "250 K": 0.989, "300 K": 1.08, "400 K": 1.19, "500 K": 1.26, "600 K": 1.3}}, "minimum_thermal_conductivity": {"method": "Cahill and Pohl's formula, for comparison, with the speeds of sound from Voigt's averages of VASP's r²SCAN+rVV10 elastic constants. For those a learned potential proposed how the ions follow a strain.", "known_error": "For about 75 oxides and nitrides, the value at 300 K was a median 1.0 times the measured one, and 0.7 to 1.6 for eight in ten. Such cells' Young's moduli average about a fifth under the measured ones, so the speeds are probably a tenth low.", "longitudinal_and_transverse_speeds_km_per_s": [5.91, 3.16], "at_300_k_w_per_m_k": 1.1, "at_high_temperature_w_per_m_k": 1.3}, "thermodynamics": {"method": "Our harmonic sums over the same r²SCAN+rVV10 modes of our DFT code, at constant volume.", "known_error": "They weren't checked against measurements. They leave out anharmonicity, expansion, the glass transition and the configurational entropy.", "heat_capacity_j_per_g_k": {"100 K": 0.207, "150 K": 0.334, "200 K": 0.437, "250 K": 0.515, "300 K": 0.572, "400 K": 0.647, "500 K": 0.69, "600 K": 0.717}, "vibrational_entropy_at_300_k_j_per_k_and_mole_of_atoms": 17.4, "zero_point_energy_mev_per_atom": 74.5}, "vibrations": {"method": "Our sums over the same harmonic r²SCAN+rVV10 modes and Allen–Feldman diffusivities of our DFT code, with the cells pooled. A participation ratio is 1 where all atoms share a mode's energy equally.", "known_error": "They weren't checked against measurements. In four cells of various glasses, VASP's wavenumbers agreed within about 5 cm⁻¹ (root mean square). So small a cell describes the lowest band poorly, and overstates a localised mode's participation ratio.", "columns": ["per cent of the modes", "their mean diffusivity in mm²/s", "per cent of the conductivity at 300 K", "their mean participation ratio at Γ", "per cent of the infrared intensity at Γ, by the Born charges of every cell"], "by_wavenumber_per_cm": {"0 to 100": [5.6, 0.707, 13.0, 0.24, 0.8], "100 to 200": [15.4, 0.482, 23.5, 0.41, 4.9], "200 to 300": [17.6, 0.436, 22.6, 0.46, 14.1], "300 to 400": [15.5, 0.38, 15.6, 0.46, 21.7], "400 to 500": [14.5, 0.33, 11.0, 0.43, 19.3], "500 to 600": [12.7, 0.297, 7.3, 0.38, 18.7], "600 to 700": [7.8, 0.25, 3.1, 0.29, 11.4], "700 to 800": [4.8, 0.339, 2.0, 0.27, 4.1], "800 to 900": [4.2, 0.359, 1.5, 0.22, 3.6], "900 to 1000": [1.9, 0.257, 0.4, 0.11, 1.3], "1000 to 1100": [0.1, 0.045, 0.0, 0.04, 0.1]}}, "dielectric_response": {"method": "Perturbation theory in r²SCAN+rVV10 by our DFT code, on a shifted 2×2×2 mesh, with the ions' part from the harmonic modes at Γ. One soft mode can dominate that part in a cell, so these are medians over every cell.", "known_error": "These weren't themselves checked against measurements. In 356 oxide cells both constants were a median 2% above those of a method in VASP, whose static constant erred by about 25% against measured oxides. That one was 1.6 to 1.8 times too high for five of nine films with much La or Zr, and only 0.4 to 0.6 of the four highest measured constants, those of Nb₂O₅, SrTa₂O₆, LaLuO₃ and a bismuth borate.", "electronic_dielectric_constant": 5.49, "static_dielectric_constant": 31.4, "mean_born_charges_e": {"O": -2.66, "Ta": 6.56, "Ti": 5.36}}, "run_times": ["r²SCAN+rVV10 relaxation, perturbation theory with a field and Allen–Feldman sums in our DFT code, 6 runs (101 atoms): 496 to 699 s each on 16 vCPUs (AMD EPYC)."]}